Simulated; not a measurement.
{"formula": "Hf2GaAl5", "space_group": "Pbam", "property": "optical response and colour of a metal", "method": {"name": "r²SCAN", "program": "dft", "known_error": "In our tests on 21 metals, its reflectance near 633 nm missed the measured one by 4 percentage points in the median, but by 19 to 28 in copper, TiN and AuAl₂, and in an earlier test by 38 in VN."}, "notes": ["The spectrum is that of independent particles, without local fields or spin–orbit coupling. The free electrons' damping isn't calculated, but taken as 0.1 eV. The transitions between bands are smeared by 0.1 eV, and their lifetimes, which would smooth peaks and dips, are left out.", "A reflectance is a flat surface's at normal incidence, and the colour is that of its mirror reflection in daylight. They and ε are means over polarisations. The film is free-standing and has that mean ε, and the sunlight is AM1.5G. The sphere is far smaller than the wavelength, and a value for a range is a mean over photon energy. The dip is the lowest clear local minimum from 390 to 750 nm, and its place is only rough.", "The lowest plasmon is taken as the first energy at which ε₁ rises through zero with an ε₂ under 2, or under 5 if that zero is sharp. The strongest peak of energy loss can lie far higher. Over 8 eV ε₁ often grazes zero, so the plasmon can be many eV wide, and another zero could have counted. Its energy hasn't been tested against measurement."], "structure": {"cell": {"a": 5.738, "b": 11.486, "c": 4.054}, "sites": [["Hf", "4g", 0.2466, 0.1239, 0], ["Ga", "2b", 0, 0, 0.5], ["Al", "2d", 0, 0.5, 0.5], ["Al", "4g", 0.2461, 0.3733, 0], ["Al", "4h", 0.0016, 0.7492, 0.5]], "relaxed_in": "r²SCAN", "starting_structure": "a calculated one from the Alexandria database"}, "values": {"unscreened_plasma_energy_of_free_electrons_eV": 6.77, "least_unscreened_plasma_energy_over_polarisations_eV": 6.58, "polarisation_of_plasmon_and_onset": "none, as they are those of the mean ε", "lowest_plasmon_eV": 16.43, "interband_onset_eV": null, "reflectance_percent": {"450 nm": 50, "550 nm": 45, "633 nm": 50, "650 nm": 53}, "permittivity_at_633_nm": {"ε1": -2.9, "ε2": 12}, "dip_in_reflectance": {"wavelength_nm": 560, "reflectance_percent": 44}, "interband_ε2": {"0.5 eV": 51, "0.75 eV": 50, "1 eV": 24, "1.25 eV": 17, "1.5 eV": 13, "2 eV": 11, "3 eV": 16, "5 eV": 12}, "plasmonic_quality_−ε1/ε2_at_633_nm": 0.25, "colour_CIELAB": {"L*": 74, "a*": 3, "b*": -4, "C*": 5}, "sunlight_absorbed_by_an_opaque_piece_percent": 33, "daylight_through_a_10_nm_film_percent": 31, "width_of_hyperbolic_range_eV": 0.0, "absorption_of_a_small_sphere_in_water_um2_per_um3": {"400 to 700 nm": 16, "700 to 1350 nm": 4.6}, "mean_interband_ε2_from_800_to_2500_nm": 30}, "ground_state": {"method": "r²SCAN", "program": "dft", "energy_above_hull_meV_per_atom": 45, "magnetic_order": "none"}, "notes_on_the_results": {"notes": ["The free electrons' plasma energy is 6.77 eV (6.9 along a, 6.8 along b and 6.6 along c). The mean ε₁ first rises through zero at 2.11 eV, but with an ε₂ of 12 that is too damped to count as a plasmon. The lowest zero that is sharp, or has little loss, is the plasmon at 16.43 eV.", "Up to 8 eV, the mean ε₂ of the transitions between bands has a local peak of 19 at 3.6 eV. It is already over 1 at 0.3 eV, the lowest energy that is looked at, so no onset is given. A clear window, in which it stays under 1 just above the plasmon, is looked for only where the plasmon lies under 5 eV.", "Between 0.5 and 5 eV, a small sphere of it in water absorbs with its most prominent peak at 1.93 eV, where its cross-section for each volume is 18 μm² per μm³ and ε is −3.5 + 11i for the polarisation that absorbs most. By 5 eV that cross-section has risen further, to 44. The sphere's plasmon needs ε₁ near −3.5 and a small ε₂.", "From 3.22 eV to 3.45 eV, ε₁ is negative for one polarisation and positive for another, and that is the widest of several such stretches. But to count as hyperbolic it has to be larger in size than ε₂ in both, and no such range is 0.05 eV wide. Within that stretch it comes nearest at 3.40 eV, where ε is 0.29 + 18i along a, −0.11 + 18i along b and −0.26 + 17i along c."]}, "run_times": {"this_property": ["r²SCAN single point with independent-particle optics (16 atoms, 216 k-points, 182 bands, k·p interpolation between the k-points): 3.6 min on 4 vCPUs (AMD EPYC)."]}}